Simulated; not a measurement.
{"formula": "Fe3Pt", "space_group": "Pm-3m", "property": "relaxed structure and ground state", "method": {"name": "HSEsol", "program": "dft", "in_general": "The crystal is relaxed with density functional theory in a plane-wave PAW code, using HSEsol, a hybrid of PBEsol with a quarter of exact exchange at short range, with spin. DFT starts from a learned potential's guess (PET-MAD or PET-OMat) where that lies near the starting structure, and from the starting structure too where the guess goes far. A few collinear magnetic orders are tried wherever a moment survives, and the relaxation keeps the starting symmetry unless such an order lowers it. All this is at 0 K, for perfectly ordered crystals, without zero-point energy, spin–orbit coupling, a Hubbard U or long-range dispersion forces. Here r²SCAN relaxes each crystal first and searches its magnetic orders. HSEsol then relaxes it again on a coarser k-mesh, and its energy is corrected to the usual mesh by the change that r²SCAN shows between the two. In HSE06, where we tested it, that leaves an error of about 2 meV per atom in an insulator, and up to 20 in a metal. Where both functionals give a crystal no moments and a gap of over 0.15 eV, and r²SCAN shows that the coarser mesh displaces its structure, that is corrected in the same way.", "caveats": ["In a magnetic alloy or element, HSEsol has several states of the d orbitals, and one of lower symmetry may lie below this one. In our tests in HSE06 one did in four of eight such metals, by 0.04 to 0.21 eV per atom. Opposed spins can themselves lower the symmetry and reach such a state, so the difference between the two orders may be off by as much.", "HSEsol keeps HSE06's screening length, which HSE06's authors chose partly by its agreement with 13 solids' measured band gaps."]}, "notes": ["In a magnetic alloy or element, HSEsol has several states of the d orbitals, and one of lower symmetry may lie below this one. In our tests in HSE06 one did in four of eight such metals, by 0.04 to 0.21 eV per atom. Opposed spins can themselves lower the symmetry and reach such a state, so the difference between the two orders may be off by as much.", "HSEsol began from r²SCAN's result, and ran on a coarser k-mesh. Its energy is corrected to the usual mesh by the change that r²SCAN shows between the two, which in a metal leaves it uncertain by 5 to 20 meV per atom."], "structure": {"cell": {"a": 3.74}, "sites": [["Fe", "3c", 0, 0.5, 0.5], ["Pt", "1a", 0, 0, 0]], "relaxed_in": "HSEsol", "starting_structure": "a measured one from the Crystallography Open Database", "before_relaxation": {"space_group": "Pm-3m", "cell": {"a": 3.73}, "sites": [["Fe", "3c", 0, 0.5, 0.5], ["Pt", "1a", 0, 0, 0]]}}, "values": {"volume_Å3_per_atom": 13.08, "density_g_per_cm3": 11.51, "formation_energy_eV_per_atom": -0.244, "band_gap_eV": 0.0, "magnetic_order": "ferromagnetic", "net_spin_moment_μB_per_formula_unit": 9.79, "largest_atomic_spin_moment_μB": 3.31}, "measured": ["Measured at an unlisted temperature: a = 3.730 Å (Buschow et al., Journal of Magnetism and Magnetic Materials 38, 1, 1983; COD 1523353). The relaxed volume is 0.8% larger."], "notes_on_the_results": {"notes": ["Relaxed Fe₃Pt: space group Pm-3m, 4 atoms in the primitive cell, 13.08 Å³ per atom, 11.51 g/cm³", "Neighbours: Fe has 8 Fe at 2.64 Å and 4 Pt at 2.64 Å [cuboctahedron]. Pt has 12 Fe at 2.64 Å [cuboctahedron]. The shortest Pt–Pt distance is 3.74 Å.", "Formation energy: −0.244 eV per atom, from ferromagnetic bcc Fe (space group Im-3m) and fcc Pt (space group Fm-3m, ferromagnetic in the lowest state that our search found in HSEsol, unlike the real metal).", "Magnetism: ferromagnetic, with a net moment of 9.79 μB per formula unit (μ₀M = 2.181 T). The moments within atomic spheres, whose radii are about 0.4 of each atom's shortest bond and so grow with it, are Fe 3.31, Pt 0.30 μB. r²SCAN searched the magnetic orders from nine collinear starts, and its best with opposed spins was then relaxed in HSEsol too. In HSEsol that lies 102 meV per Fe above parallel spins, give or take 27 on these k-meshes. In r²SCAN itself, the best order with opposed spins lies 118 meV per Fe above parallel spins.", "r²SCAN had relaxed the crystal to 13.14 Å³ per atom.", "Band gap (HSEsol): none, so it is a metal."]}, "run_times": {"this_calculation": ["r²SCAN single point, 16 runs: from 3 s (4 atoms, 1,024 k-points, spin-polarised, light settings) to 53 s (4 atoms, 4,394 k-points, spin-polarised) on 4 vCPUs, summing to 3.6 min.", "r²SCAN relaxation, 4 runs (spin-polarised): from 8 s (4 atoms, 686 k-points, 6 steps) to 26 s (8 atoms, 350 k-points, 8 steps) on 4 vCPUs, summing to 72 s.", "r²SCAN single point (4 atoms, 686 k-points, spin-polarised, light settings): 4 s on 4 vCPUs (AMD EPYC 9R45).", "HSEsol single point, 4 runs (spin-polarised): from 35 s (4 atoms, 432 k-points) to 7.7 min (8 atoms, 216 k-points) on 16 vCPUs, summing to 12 min.", "HSEsol relaxation, 2 runs (spin-polarised): 97 s (4 atoms, 432 k-points, 3 steps) and 15 min (8 atoms, 216 k-points, 6 steps) on 16 vCPUs (Intel Xeon).", "Together these used 7.9 vCPU-hours."]}}